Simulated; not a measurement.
{"formula": "Ca2Pd4P3", "space_group": "I-4m2", "property": "plasma frequency and Fermi velocity", "method": {"name": "r²SCAN", "program": "The DFT code and BoltzTraP2 26.3.1", "known_error": "In our tests on 28 metals, its plasma frequencies missed the measured ones by 13% in the median and were mostly too high, most of all in the magnets Fe and FeSn, at 1.7 and 2.6 times the measured."}, "notes": ["BoltzTraP2 interpolated the bands from 302 irreducible k-points. The sums over the Fermi surface are at 300 K, without spin–orbit coupling. The plasma frequency is Drude's, unscreened. All electrons are taken to have one mean free path λ, which isn't calculated. Correlations that make electrons heavier are left out."], "structure": {"cell": {"a": 4.125, "c": 18.949}, "sites": [["Ca", "4e", 0, 0, 0.1282], ["Pd", "4e", 0, 0, 0.303], ["Pd", "4f", 0, 0.5, 0.4993], ["P", "2c", 0, 0.5, 0.25], ["P", "4e", 0, 0, 0.4263]], "relaxed_in": "r²SCAN", "starting_structure": "a calculated one, made by putting other elements into a structure from the Materials Project or the Crystallography Open Database and relaxing it with the learned potential PET-OMat"}, "values": {"plasma_frequency_eV": 3.35, "rms_fermi_velocity_1e5_m_per_s": 4.86, "resistivity_times_mean_free_path_1e-16_ohm_m2": 21.8, "lowest_plasma_frequency_eV": 2.14, "highest_plasma_frequency_eV": 3.82, "resistivity_times_mean_free_path_along_best_axis_1e-16_ohm_m2": 17.0, "resistivity_times_mean_free_path_along_worst_axis_1e-16_ohm_m2": 50.3}, "ground_state": {"method": "r²SCAN", "program": "dft", "energy_above_hull_meV_per_atom": 0, "magnetic_order": "none"}, "notes_on_the_results": {"notes": ["The plasma frequency is 3.82 eV in the ab plane and 2.14 along c, with a root mean square of 3.35. On their own k-mesh, these sums have 0.33 states per eV and atom at the Fermi level.", "The resistivity times λ is 17.0 × 10⁻¹⁶ Ω m² in the ab plane and 50.3 along c, with a harmonic mean of 21.8."]}, "run_times": {"this_property": ["r²SCAN single point with band energies (9 atoms, 400 k-points, bands at 60 k-points): 27 s on 4 vCPUs (AMD EPYC).", "r²SCAN single point with band energies, 4 runs (9 atoms, 400 k-points): from 20 s (bands at 302 k-points) to 26 s (bands at 320 k-points) on 16 vCPUs (AMD EPYC), summing to 92 s.", "BoltzTraP2, band interpolation and Boltzmann transport, 3 runs (9 atoms, 5 bands): from 4 s (60 irreducible k-points) to 5 s (302 irreducible k-points) on 4 vCPUs (AMD EPYC), summing to 13 s.", "Together these used 27 vCPU-minutes."]}}